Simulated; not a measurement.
{"formula": "ZnBeSe2", "space_group": "Pna2_1", "property": "elastic stiffness", "method": {"name": "r²SCAN, from the stresses under strains of about 1% with the atoms relaxed, at 0 K", "program": "dft", "known_error": "In our tests of r²SCAN on semiconductors and insulators without moments, the bulk modulus was typically 6% from the measured one (167 crystals), and the shear modulus 4%, mostly too high (57)."}, "notes": ["The constants are the independent ones, in Voigt's notation, with x along a and y in the plane of a and b.", "The first three moduli are a polycrystal's, as Hill's means of Reuss's and Voigt's bounds, and they give the sound speeds and the Debye temperature. The hydrostatic bulk modulus is a single crystal's, in the limit of zero pressure. The minimum conductivity is Cahill's estimate of what vibrations alone would carry in the same solid fully disordered, at high temperature, and isn't the crystal's.", "An elastically stable crystal can still have unstable vibrations.", "The remaining notes are on the crystal's structure and ground state.", "The gap in r²SCAN is typically 20 to 30% too narrow, by our tests."], "structure": {"cell": {"a": 6.584, "b": 7.651, "c": 6.283}, "sites": [["Zn", "4a", 0.0872, 0.1239, 0], ["Be", "4a", 0.0776, 0.6255, 0.0015], ["Se", "4a", 0.0683, 0.6108, 0.6435], ["Se", "4a", 0.0976, 0.1392, 0.6108]], "relaxed_in": "r²SCAN", "starting_structure": "a calculated one from the Alexandria database"}, "values": {"bulk_modulus_GPa": 71.8, "shear_modulus_GPa": 40.7, "young_modulus_GPa": 103, "poisson_ratio": 0.26, "elastically_stable": true, "elastic_constants_GPa": {"C11": 128, "C12": 48.8, "C13": 33.5, "C22": 131, "C23": 35.0, "C33": 153, "C44": 34.7, "C55": 33.8, "C66": 40.9}, "density_g_per_cm3": 4.88, "hydrostatic_bulk_modulus_GPa": 71.8, "bulk_modulus_bounds_GPa": [71.8, 71.8], "shear_modulus_bounds_GPa": [40.0, 41.5], "universal_anisotropy_index": 0.19, "bulk_over_shear_modulus": 1.76, "young_moduli_along_x_y_z_GPa": [106, 108, 140], "linear_compressibilities_along_x_y_z_per_TPa": [4.9, 4.65, 4.4], "longitudinal_sound_speed_km_per_s": 5.08, "transverse_sound_speed_km_per_s": 2.89, "mean_sound_speed_km_per_s": 3.21, "debye_temperature_K": 354, "minimum_lattice_thermal_conductivity_W_per_m_K": 0.83}, "ground_state": {"method": "r²SCAN", "program": "dft", "energy_above_hull_meV_per_atom": 13, "magnetic_order": "none"}, "run_times": {"this_property": ["r²SCAN relaxation in a fixed cell for the elastic constants, 6 runs (16 atoms, 72 k-points): from 21 s (3 steps) to 32 s (4 steps) on 16 vCPUs (AMD EPYC), summing to 2.8 min."]}}